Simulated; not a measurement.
{"material": "amorphous In₈₀Zn₂₀ oxide", "nominal_atomic_percent": {"In": 33.33, "O": 58.33, "Zn": 8.33}, "how_its_cells_were_made": "The learned potential PET-MAD-S 1.6 cooled 6 melts of about 102 atoms (starting temperature 3200 to 3900 K) at 71 to 210 K/ps, with its pressure corrected to DFT's, to 45% of their starting temperature, and then to 300 K in a few ps. VASP, in r²SCAN+rVV10 without spin, then relaxed each glass's atoms and volume at 0 K. Springs kept the hot anions from pairing. So fast a quench leaves more disorder than a real glass has, and the composition may really crystallise or unmix.", "cell": "Number 1 of 6. One cell's values scatter about the glass's.", "atoms_in_the_cell": {"In": 34, "O": 59, "Zn": 8}, "structure": {"method": "A learned potential's quench, last relaxed in r²SCAN+rVV10 by our DFT code.", "cubic_cell_side_angstrom": 11.028, "positions_angstrom": {"In": [[2.62, 0.65, 4.09], [8.12, 6.1, 2.11], [5.27, 5.62, 6.7], [3.56, 9.22, 6.01], [6.72, 0.58, 9.54], [1.76, 10.84, 0.5], [10.86, 6.58, 4.52], [10.61, 0.37, 8.51], [0.97, 6.03, 1.04], [5.63, 8.78, 7.95], [5.32, 3.7, 3.78], [5.14, 1.62, 6.26], [8.39, 7.27, 7.26], [2.46, 4.76, 9.51], [8.06, 10.98, 6.37], [8.17, 4.29, 5.39], [9.27, 5.38, 10.4], [6.2, 7.29, 4.24], [2.22, 3.82, 3.96], [7.04, 3.08, 0.49], [4.5, 5.97, 1.52], [3.08, 8.29, 10.25], [10.0, 3.67, 2.8], [6.71, 8.64, 0.47], [0.33, 9.45, 5.73], [0.34, 7.48, 8.36], [6.03, 5.76, 9.9], [2.67, 0.56, 7.99], [10.4, 0.83, 3.86], [11.03, 2.97, 6.23], [0.78, 2.74, 0.46], [4.05, 2.56, 1.02], [9.5, 0.27, 0.83], [6.53, 0.37, 3.07]], "O": [[5.02, 7.68, 5.89], [9.44, 6.98, 9.06], [5.34, 1.91, 10.51], [10.35, 7.36, 6.43], [0.98, 10.45, 3.76], [6.11, 3.77, 5.74], [4.73, 10.66, 7.17], [2.83, 6.01, 0.15], [2.55, 1.3, 1.81], [10.01, 6.65, 1.12], [4.15, 10.23, 4.13], [8.63, 0.01, 2.91], [4.99, 7.46, 11.0], [2.62, 2.97, 10.51], [6.72, 0.85, 5.08], [6.28, 5.44, 3.07], [0.23, 4.55, 10.52], [7.42, 8.0, 2.76], [7.68, 4.16, 9.67], [0.94, 7.75, 10.35], [0.05, 9.86, 1.22], [10.01, 0.09, 5.79], [8.67, 9.34, 0.59], [2.68, 9.07, 1.24], [4.43, 7.47, 2.99], [3.62, 2.31, 7.53], [8.64, 4.17, 1.3], [5.99, 2.29, 2.31], [8.61, 0.79, 8.25], [7.49, 6.59, 0.15], [1.06, 2.14, 4.54], [2.69, 10.48, 9.73], [9.26, 5.4, 3.82], [2.11, 10.72, 6.16], [0.91, 4.16, 2.2], [6.47, 6.77, 8.16], [3.91, 2.28, 4.55], [7.47, 9.09, 6.82], [9.38, 2.71, 4.56], [3.62, 5.31, 5.18], [1.94, 7.81, 5.56], [7.35, 6.19, 5.72], [1.47, 5.75, 8.06], [6.4, 9.64, 9.67], [6.39, 2.02, 7.98], [9.3, 3.86, 7.09], [0.82, 4.8, 5.28], [8.01, 1.34, 10.98], [10.32, 8.5, 3.94], [0.09, 0.93, 10.49], [10.5, 1.82, 1.93], [0.79, 1.84, 7.76], [0.15, 9.52, 7.89], [1.36, 6.89, 2.97], [3.64, 8.13, 8.23], [5.37, 4.43, 0.39], [3.68, 4.18, 2.49], [5.79, 10.16, 1.65], [4.5, 4.84, 8.59]], "Zn": [[2.18, 5.89, 6.37], [8.12, 2.88, 8.24], [4.8, 2.9, 8.93], [10.26, 8.36, 0.09], [8.99, 9.11, 2.72], [0.98, 8.84, 2.63], [4.18, 9.36, 2.38], [2.98, 6.96, 4.09]]}}, "density": {"method": "The volume that VASP's r²SCAN+rVV10 gave after the learned potential's quench.", "known_error": "It was 4% from the measured density (root mean square) in 45 oxide glasses and dense films.", "g_per_cm3": 6.65}, "thermal_conductivity": {"method": "Calculated by the harmonic theory of Allen and Feldman, in r²SCAN+rVV10 without spin, by our plane-wave PAW DFT code. That relaxed the cell's atoms again at its volume, to 0.003 eV/Å, and found its force constants by perturbation theory, at 500 eV and Γ. They were interpolated to 4×4×4 wavevectors, with the long-ranged forces of the Born charges. A mode's diffusivity sums its couplings to the others by the heat flux, and we gave that sum's delta function a Gaussian's standard deviation of 0.95 meV, which is four spacings of the lower half of the modes. The modes have Bose–Einstein statistics, and the structure is frozen at every temperature. Anharmonicity, the long free paths of sound waves, any electrons' heat and a film's interfaces are left out.", "known_error": "It usually reads low, and it failed its check on films. For about 55 bulk oxide glasses at room temperature, it gave a median 0.8 of the measured value, and 0.65 to 1.1 for eight in ten. About a quarter of those were measured as diffusivities, which we multiplied by our own heat capacities. For 19 oxide and nitride films the median was 0.8 too, but that range was 0.5 to 1.6, and it predicted the changes between one laboratory's films no better than assuming none. In–Zn and In–Ga–Zn oxides read 0.45 to 0.75, and no oxide of Hf or Zr could be checked. Other temperatures are nearly unchecked, and the cold values can be much lower still, as Si₃N₄'s was at 100 K.", "at_300_k_w_per_m_k": 0.774, "along_x_y_and_z_at_300_k_w_per_m_k": [0.812, 0.744, 0.765], "by_temperature_w_per_m_k": {"100 K": 0.444, "150 K": 0.578, "200 K": 0.67, "250 K": 0.732, "300 K": 0.774, "400 K": 0.824, "500 K": 0.85, "600 K": 0.866}}, "dielectric_response": {"method": "Perturbation theory in r²SCAN+rVV10 by our DFT code, on a shifted 2×2×2 mesh, with the ions' part from the harmonic modes at Γ. One soft mode can dominate that part in a cell.", "known_error": "These weren't themselves checked against measurements. In 356 oxide cells both constants were a median 2% above those of a method in VASP, whose static constant erred by about 25% against measured oxides. That one was 1.6 to 1.8 times too high for five of nine films with much La or Zr, and only 0.4 to 0.6 of the four highest measured constants, those of Nb₂O₅, SrTa₂O₆, LaLuO₃ and a bismuth borate.", "electronic_dielectric_constant": 4.55, "static_dielectric_constant": 15.6, "mean_born_charges_e": {"In": 3.25, "O": -2.16, "Zn": 2.1}}, "notes_on_the_results": {"remarks": ["1 of the 6 melts showed Bragg peaks at first, and ended amorphous only when cooled again, faster."]}, "run_times": ["r²SCAN+rVV10 relaxation, perturbation theory with a field and Allen–Feldman sums in our DFT code (101 atoms): 729 s on 16 vCPUs (AMD EPYC)."]}